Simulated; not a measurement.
{"material": "Ti₃Ga on diamond(111)", "family": "contacts to diamond", "design": {"semiconductor": "diamond", "face": "(111)", "contact": "Ti3Ga", "termination": null}, "name": "Ti₃Ga on diamond(111)", "semiconductor": "diamond", "semiconductor_face": "(111)", "contact": "Ti3Ga", "contact_structure": "relaxed from COD 1523233", "contact_space_group": "P6_3/mmc", "spin": "none, so any magnetic order is left out", "terminating_element": null, "segregated_element": null, "method": "Periodic cells of alternating semiconductor and contact, each with two interfaces and its own orientation of the contact, which takes the strain. The learned potential PET-MAD chose each cell's endings and arrangement. Our DFT code then relaxed all but the semiconductor's middle in r²SCAN (PAW, 480 eV). A barrier joins r²SCAN's Fermi level to the bulk's HSE06 band edges through the electrostatic potential in that middle, with spin–orbit coupling in the valence edge. It and the interface energy are means of the cell's two interfaces. The interface energy is against the bulk semiconductor and the strained contact, whose strain energy is the learned potential's, at the chemical potentials given, which are in the middle of any range that is left free, and against the pure element for any added atoms. That with no reservoir has each cell at the potentials that favour it least, of those that the two crystals allow. A relaxation has settled once its forces are under 0.12 eV/Å and the next step promises under 0.03 eV, or once they are under 0.35 eV/Å and two steps have gained under 0.03 eV.", "check_against_measurements": {"summary": "This method failed its comparison with measurements on such contacts. Against published hole barriers of 38 contacts on bare or terminated diamond, it was 0.62 eV off (root mean square), and 0.31 eV too high on average. The difference between two contacts or terminations was 0.66 eV off, which ties with the 0.67 eV of predicting none. Compounds and interface energies are unchecked. That comparison came before terminated faces were made to keep their order, and a rerun of most of those cases was no better. The calculated gap is 5.30 eV, against a measured 5.47 (as quoted by Baumann and Nemanich, Journal of Applied Physics 83, 2072, 1998). So these values are this method's, and aren't known to be a real contact's.", "properties": {}}, "notes": ["with one cell, the barrier is that of the arrangement found, and another search could give a different one", "every interface is clean and at 0 K; the search lets the outer 3 to 4 Å of each crystal mix, which for a reactive metal can take up most or all of the contact, as that may be only 11 Å thick", "the search is short and can miss the lowest arrangement, and the barriers have no image lowering or band bending", "the k-mesh is shifted to leave out the zone's centre, so states at a band's very edge aren't sampled; a negative barrier means that the Fermi level lies in the band, and its size is rough", "VASP supplied the band edges' small steps from the k-mesh to the true extrema, and the spin–orbit shift"], "electron_barrier_eV": 3.8, "hole_barrier_eV": 1.5, "hse06_band_gap_eV": 5.3, "interface_energy_J_per_m2": 2.19, "interface_energy_with_no_reservoir_J_per_m2": 2.36, "values_are": "means over the cells", "cells_without_a_result": 0, "barrier_standard_error_eV": 0.14, "barrier_standard_error_is": "from the 0.14 eV by which such a contact's cells usually scatter", "chemical_potentials_against_the_elements_eV": {"C": 0.0, "Ti": -0.24, "Ga": -0.72}, "cells": [{"contact_face": "(11-20)", "contact_strains_percent": [2.3, -5.6], "area_angstrom2": 43.9, "formula": "C146Ga8Ti28", "electron_barrier_eV": 3.8, "hole_barrier_eV": 1.5, "interface_energy_J_per_m2": 2.19, "k_mesh": [6, 4, 1], "largest_force_eV_per_angstrom": 0.271, "relaxation_settled": true, "thickest_mixed_layer_angstrom": 0.0, "contact_atoms": 36, "contact_atoms_over_3.6_angstrom_from_the_semiconductors": 24, "structure_from_the_learned_potential": {"lattice_angstrom": [[0.0, 4.361, 0.0], [-10.071, 0.0, 0.0], [0.007, -1.386, 32.577]], "species": ["Ti", "Ti", "Ti", "Ti", "Ti", "Ga", "Ti", "Ga", "Ti", "Ti", "Ti", "Ti", "C", "C", "C", "C", "C", "C", "C", "C", "C", "C", "C", "C", "C", "C", "C", "C", "C", "C", "C", "C", "C", "C", "C", "C", "C", "C", "C", "C", "C", "C", "C", "C", "C", "C", "C", "C", "C", "C", "C", "C", "C", "C", "C", "C", "C", "C", "C", "C", "C", "C", "C", "C", "C", "C", "C", "C", "C", "C", "C", "C", "C", "C", "C", "C", "C", "C", "C", "C", "C", "C", "C", "C", "C", "C", "C", "C", "C", "C", "C", "C", "C", "C", "C", "C", "C", "C", "C", "C", "C", "C", "C", "C", "C", "C", "C", "C", "C", "C", "C", "C", "C", "C", "C", "C", "C", "C", "C", "C", "C", "C", "C", "C", "C", "C", "C", "C", "C", "C", "C", "C", "C", "C", "C", "C", "C", "C", "C", "C", "C", "C", "C", "C", "C", "C", "C", "C", "C", "C", "C", "C", "C", "C", "C", "C", "C", "C", "Ti", "Ti", "Ti", "Ti", "Ga", "Ti", "Ga", "Ti", "Ti", "Ti", "Ti", "Ti", "Ti", "Ga", "Ga", "Ti", "Ti", "Ti", "Ti", "Ti", "Ti", "Ga", "Ga", "Ti"], "cartesian_positions_angstrom": [[-10.019, 1.394, -13.479], [-8.265, 3.616, -13.478], [-3.207, 3.586, -13.256], [-5.002, 1.45, -13.229], [-7.623, 1.497, -12.028], [-5.8, 3.647, -11.909], [-0.556, 3.488, -11.904], [-2.426, 1.391, -11.883], [-5.292, 1.483, -10.225], [-3.445, 3.677, -10.204], [-0.091, 1.198, -10.184], [-7.861, 3.931, -10.149], [-10.023, 3.244, -10.032], [0.001, 2.953, -8.523], [-3.803, 0.71, -8.498], [-5.019, 2.897, -8.499], [-6.323, 0.713, -8.476], [-1.274, 0.729, -8.465], [-2.523, 2.908, -8.468], [-8.802, 0.73, -8.446], [-7.544, 2.889, -8.398], [-2.529, 1.461, -8.01], [-6.282, 3.63, -7.996], [-5.038, 1.44, -7.991], [-1.284, 3.642, -7.981], [-10.076, 1.45, -7.977], [-3.781, 3.612, -7.973], [-7.559, 1.456, -7.96], [-8.801, 3.638, -7.947], [-5.032, 1.452, -6.42], [-1.255, 3.633, -6.419], [-2.53, 1.445, -6.425], [-0.009, 1.467, -6.41], [-6.291, 3.634, -6.416], [-7.552, 1.454, -6.398], [-3.77, 3.637, -6.409], [-8.812, 3.631, -6.395], [-1.276, 2.183, -5.912], [-10.073, 4.365, -5.907], [-6.287, 2.182, -5.908], [-5.035, -0.005, -5.91], [-2.512, 4.36, -5.906], [-7.552, -0.001, -5.904], [-3.775, 2.18, -5.908], [-8.814, 2.178, -5.898], [-0.004, 4.363, -4.361], [-6.29, 2.177, -4.365], [-5.038, 0.0, -4.362], [-1.266, 2.178, -4.366], [-7.55, 0.0, -4.364], [-2.516, 0.003, -4.366], [-8.815, 2.181, -4.36], [-3.774, 2.176, -4.363], [-3.776, 0.723, -3.854], [-5.033, 2.903, -3.855], [-1.262, 0.728, -3.852], [-2.52, 2.911, -3.859], [-8.812, 0.727, -3.854], [-0.006, 2.904, -3.856], [-6.295, 0.728, -3.848], [-7.55, 2.906, -3.858], [-3.777, 0.727, -2.313], [-5.036, 2.907, -2.313], [-1.259, 0.727, -2.313], [-2.518, 2.907, -2.313], [-8.812, 0.727, -2.313], [0.0, 2.907, -2.313], [-6.294, 0.727, -2.313], [-7.553, 2.907, -2.313], [-2.518, 1.454, -1.799], [-3.777, 3.634, -1.799], [0.0, 1.454, -1.799], [-1.259, 3.634, -1.799], [-7.553, 1.454, -1.799], [-8.812, 3.634, -1.799], [-5.036, 1.454, -1.799], [-6.294, 3.634, -1.799], [-2.518, 1.454, -0.257], [-3.777, 3.634, -0.257], [0.0, 1.454, -0.257], [-1.259, 3.634, -0.257], [-7.553, 1.454, -0.257], [-8.812, 3.634, -0.257], [-5.036, 1.454, -0.257], [-6.294, 3.634, -0.257], [-1.259, 2.18, 0.257], [-2.518, 4.361, 0.257], [-8.812, 2.18, 0.257], [0.0, 4.361, 0.257], [-6.294, 2.18, 0.257], [-7.553, 4.361, 0.257], [-3.777, 2.18, 0.257], [-5.036, 4.361, 0.257], [-1.259, 2.18, 1.799], [-2.518, 4.361, 1.799], [-8.812, 2.18, 1.799], [0.0, 4.361, 1.799], [-6.294, 2.18, 1.799], [-7.553, 4.361, 1.799], [-3.777, 2.18, 1.799], [-5.036, 4.361, 1.799], [0.0, 2.907, 2.313], [-1.259, 0.727, 2.313], [-7.553, 2.907, 2.313], [-8.812, 0.727, 2.313], [-5.036, 2.907, 2.313], [-6.294, 0.727, 2.313], [-2.518, 2.907, 2.313], [-3.777, 0.727, 2.313], [-0.005, 2.902, 3.854], [-1.258, 0.723, 3.854], [-7.556, 2.901, 3.856], [-8.814, 0.723, 3.855], [-5.041, 2.903, 3.856], [-6.295, 0.723, 3.857], [-2.523, 2.904, 3.853], [-3.777, 0.719, 3.851], [-10.071, 1.449, 4.37], [-3.782, 3.63, 4.371], [-1.262, 3.63, 4.367], [-2.518, 1.451, 4.364], [-5.034, 1.446, 4.369], [-6.301, 3.63, 4.376], [-8.815, 3.628, 4.371], [-7.555, 1.448, 4.373], [-3.777, 3.627, 5.91], [-0.01, 1.451, 5.913], [-2.514, 1.451, 5.904], [-1.258, 3.635, 5.91], [-5.04, 1.446, 5.915], [-6.304, 3.628, 5.923], [-7.555, 1.45, 5.919], [-8.811, 3.627, 5.922], [-3.776, 2.173, 6.411], [-2.518, 0.001, 6.411], [-1.258, 2.184, 6.424], [-8.819, 2.168, 6.425], [-0.002, 4.359, 6.428], [-5.039, 4.346, 6.429], [-6.294, 2.176, 6.433], [-7.562, 4.362, 6.44], [-3.764, 2.172, 7.966], [-2.514, 0.002, 7.969], [-8.814, 2.194, 7.988], [-5.04, 4.361, 7.995], [-6.316, 2.168, 7.996], [-1.242, 2.194, 8.004], [-0.002, 0.02, 8.001], [-7.567, 4.359, 8.024], [-2.506, 2.929, 8.412], [-3.761, 0.717, 8.457], [-6.309, 0.72, 8.476], [-7.558, 2.905, 8.477], [-1.284, 0.748, 8.485], [-10.047, 2.924, 8.502], [-8.838, 0.741, 8.518], [-5.033, 2.859, 8.538], [-4.986, 2.567, 10.047], [-2.838, 1.89, 10.167], [-5.127, 0.257, 10.194], [-8.493, 2.144, 10.215], [-0.266, 4.323, 10.23], [-7.463, 0.062, 11.892], [-5.593, 2.322, 11.917], [-0.771, 2.164, 11.923], [-2.594, 4.315, 12.044], [-10.035, 0.002, 13.234], [-8.243, 2.226, 13.272], [-3.23, 2.198, 13.496], [-4.982, 0.061, 13.493], [-7.492, 0.043, 14.802], [-2.405, 0.019, 14.876], [-5.82, 2.229, 14.845], [-0.734, 2.195, 14.796], [-3.236, 2.208, 16.271], [-4.985, 0.045, 16.266], [-8.271, 2.22, 16.321], [-10.018, 0.022, 16.323], [-2.451, 0.024, 17.779], [-7.439, 0.048, 17.713], [-0.779, 2.197, 17.744], [-5.768, 2.233, 17.798]]}, "structure_relaxed_in_r2scan": {"lattice_angstrom": [[0.0, 4.361, 0.0], [-10.071, 0.0, 0.0], [0.021, -1.431, 32.553]], "species": ["Ti", "Ti", "Ti", "Ti", "Ti", "Ga", "Ti", "Ga", "Ti", "Ti", "Ti", "Ti", "C", "C", "C", "C", "C", "C", "C", "C", "C", "C", "C", "C", "C", "C", "C", "C", "C", "C", "C", "C", "C", "C", "C", "C", "C", "C", "C", "C", "C", "C", "C", "C", "C", "C", "C", "C", "C", "C", "C", "C", "C", "C", "C", "C", "C", "C", "C", "C", "C", "C", "C", "C", "C", "C", "C", "C", "C", "C", "C", "C", "C", "C", "C", "C", "C", "C", "C", "C", "C", "C", "C", "C", "C", "C", "C", "C", "C", "C", "C", "C", "C", "C", "C", "C", "C", "C", "C", "C", "C", "C", "C", "C", "C", "C", "C", "C", "C", "C", "C", "C", "C", "C", "C", "C", "C", "C", "C", "C", "C", "C", "C", "C", "C", "C", "C", "C", "C", "C", "C", "C", "C", "C", "C", "C", "C", "C", "C", "C", "C", "C", "C", "C", "C", "C", "C", "C", "C", "C", "C", "C", "C", "C", "C", "C", "C", "C", "Ti", "Ti", "Ti", "Ti", "Ga", "Ti", "Ga", "Ti", "Ti", "Ti", "Ti", "Ti", "Ti", "Ga", "Ga", "Ti", "Ti", "Ti", "Ti", "Ti", "Ti", "Ga", "Ga", "Ti"], "cartesian_positions_angstrom": [[-10.06, 1.41, -13.506], [-8.341, 3.649, -13.485], [-3.268, 3.606, -13.233], [-5.048, 1.476, -13.285], [-7.608, 1.539, -12.044], [-5.854, 3.671, -11.919], [-0.625, 3.493, -11.906], [-2.457, 1.413, -11.871], [-5.3, 1.479, -10.284], [-3.379, 3.663, -10.208], [-0.148, 1.217, -10.178], [-7.909, 3.926, -10.16], [-9.997, 3.267, -10.038], [-0.006, 2.97, -8.517], [-3.797, 0.721, -8.507], [-5.013, 2.893, -8.496], [-6.33, 0.706, -8.496], [-1.282, 0.732, -8.46], [-2.507, 2.9, -8.468], [-8.803, 0.73, -8.452], [-7.542, 2.868, -8.425], [-2.534, 1.457, -8.02], [-6.284, 3.616, -8.013], [-5.045, 1.434, -8.003], [-1.279, 3.649, -7.979], [-10.08, 1.456, -7.984], [-3.778, 3.624, -7.986], [-7.558, 1.446, -7.975], [-8.802, 3.635, -7.95], [-5.044, 1.45, -6.423], [-1.266, 3.635, -6.427], [-2.531, 1.452, -6.436], [-0.003, 1.464, -6.422], [-6.283, 3.634, -6.425], [-7.551, 1.452, -6.407], [-3.779, 3.634, -6.424], [-8.807, 3.64, -6.403], [-1.27, 2.183, -5.923], [-10.079, 4.362, -5.917], [-6.294, 2.185, -5.912], [-5.032, -0.002, -5.919], [-2.525, 4.363, -5.92], [-7.543, -0.002, -5.908], [-3.782, 2.181, -5.923], [-8.812, 2.183, -5.91], [-0.006, 4.37, -4.37], [-6.294, 2.176, -4.363], [-5.031, 0.0, -4.371], [-1.262, 2.185, -4.376], [-7.552, -0.001, -4.363], [-2.521, 0.005, -4.374], [-8.817, 2.18, -4.366], [-3.779, 2.181, -4.371], [-3.778, 0.728, -3.855], [-5.037, 2.908, -3.856], [-1.265, 0.735, -3.856], [-2.52, 2.912, -3.858], [-8.815, 0.726, -3.853], [-0.004, 2.913, -3.857], [-6.29, 0.721, -3.855], [-7.555, 2.906, -3.854], [-3.777, 0.727, -2.313], [-5.036, 2.907, -2.313], [-1.259, 0.727, -2.313], [-2.518, 2.907, -2.313], [-8.812, 0.727, -2.313], [0.0, 2.907, -2.313], [-6.294, 0.727, -2.313], [-7.553, 2.907, -2.313], [-2.518, 1.454, -1.799], [-3.777, 3.634, -1.799], [0.0, 1.454, -1.799], [-1.259, 3.634, -1.799], [-7.553, 1.454, -1.799], [-8.812, 3.634, -1.799], [-5.036, 1.454, -1.799], [-6.294, 3.634, -1.799], [-2.518, 1.454, -0.257], [-3.777, 3.634, -0.257], [0.0, 1.454, -0.257], [-1.259, 3.634, -0.257], [-7.553, 1.454, -0.257], [-8.812, 3.634, -0.257], [-5.036, 1.454, -0.257], [-6.294, 3.634, -0.257], [-1.259, 2.18, 0.257], [-2.518, 4.361, 0.257], [-8.812, 2.18, 0.257], [0.0, 4.361, 0.257], [-6.294, 2.18, 0.257], [-7.553, 4.361, 0.257], [-3.777, 2.18, 0.257], [-5.036, 4.361, 0.257], [-1.259, 2.18, 1.799], [-2.518, 4.361, 1.799], [-8.812, 2.18, 1.799], [0.0, 4.361, 1.799], [-6.294, 2.18, 1.799], [-7.553, 4.361, 1.799], [-3.777, 2.18, 1.799], [-5.036, 4.361, 1.799], [0.0, 2.907, 2.313], [-1.259, 0.727, 2.313], [-7.553, 2.907, 2.313], [-8.812, 0.727, 2.313], [-5.036, 2.907, 2.313], [-6.294, 0.727, 2.313], [-2.518, 2.907, 2.313], [-3.777, 0.727, 2.313], [-0.001, 2.905, 3.857], [-1.256, 0.727, 3.854], [-7.559, 2.903, 3.859], [-8.808, 0.726, 3.855], [-5.038, 2.904, 3.856], [-6.296, 0.72, 3.855], [-2.519, 2.907, 3.854], [-3.778, 0.726, 3.853], [-10.067, 1.45, 4.368], [-3.78, 3.634, 4.366], [-1.259, 3.635, 4.365], [-2.515, 1.453, 4.362], [-5.038, 1.447, 4.366], [-6.299, 3.63, 4.37], [-8.816, 3.634, 4.371], [-7.551, 1.449, 4.372], [-3.777, 3.63, 5.908], [-0.0, 1.453, 5.919], [-2.514, 1.454, 5.906], [-1.261, 3.633, 5.914], [-5.041, 1.449, 5.913], [-6.304, 3.627, 5.918], [-7.554, 1.45, 5.918], [-8.819, 3.632, 5.921], [-3.775, 2.175, 6.402], [-2.52, 0.002, 6.411], [-1.253, 2.181, 6.419], [-8.812, 2.176, 6.416], [-0.008, 4.362, 6.423], [-5.039, 4.348, 6.418], [-6.296, 2.177, 6.428], [-7.566, 4.359, 6.431], [-3.765, 2.177, 7.949], [-2.518, 0.008, 7.977], [-8.818, 2.192, 7.98], [-5.044, 4.362, 7.981], [-6.314, 2.168, 7.98], [-1.249, 2.2, 8.007], [-0.008, 0.02, 8.002], [-7.568, 4.356, 8.016], [-2.507, 2.946, 8.423], [-3.765, 0.723, 8.451], [-6.318, 0.724, 8.458], [-7.546, 2.913, 8.463], [-1.291, 0.752, 8.495], [-10.051, 2.923, 8.495], [-8.83, 0.734, 8.504], [-5.038, 2.848, 8.513], [-4.96, 2.548, 10.035], [-2.869, 1.889, 10.16], [-5.182, 0.237, 10.174], [-8.412, 2.152, 10.207], [-0.263, 4.339, 10.282], [-7.482, 0.043, 11.872], [-5.65, 2.324, 11.905], [-0.809, 2.146, 11.917], [-2.561, 4.279, 12.044], [-10.071, -0.019, 13.28], [-8.292, 2.211, 13.236], [-3.291, 2.17, 13.488], [-5.009, 0.049, 13.502], [-7.501, 0.025, 14.787], [-2.464, -0.006, 14.868], [-5.859, 2.218, 14.829], [-0.819, 2.17, 14.794], [-3.306, 2.184, 16.278], [-5.024, 0.03, 16.26], [-8.339, 2.205, 16.278], [-10.058, -0.001, 16.288], [-2.463, 0.003, 17.764], [-7.496, 0.034, 17.686], [-0.82, 2.171, 17.722], [-5.85, 2.219, 17.759]]}}], "notes_on_the_results": {"notes": ["the search could add or remove atoms at the chemical potentials given, as if from a reservoir, and the interface energy includes what that gained; had the two crystals been their only source, with pure elements left over, the same cells would give 2.36 J/m², or less if those elements reacted in turn"]}, "run_times": ["structure search with the learned potential PET-MAD (182 atoms): 1,273 s on 16 vCPUs (AMD EPYC).", "r²SCAN relaxation in our DFT code (182 atoms): 364 s on 16 vCPUs (AMD EPYC).", "r²SCAN single point in our DFT code (182 atoms): 797 s on 16 vCPUs (Intel Xeon)."]}